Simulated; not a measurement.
{"formula": "CsRb2Ba2Br7", "space_group": "Imm2", "property": "relaxed structure and formation energy", "method": {"name": "r²SCAN+rVV10", "program": "dft"}, "notes": ["The hull is built from a list of measured and predicted phases of these elements, in the same method. Most of those were relaxed by a learned potential and then loosely by DFT, which in a few left the potential's cell as it was.", "A label such as Br1 counts that element's sites, in the structure's order.", "The formation energy is relative to bcc Cs, bcc Rb, bcc Ba and solid Br₂.", "Our list of phases has no other structure of this formula, so none was compared.", "The gap of a halide in r²SCAN+rVV10 is typically 25 to 35% too narrow, by our tests."], "caution": "Some of these results are doubtful; see the notes after them.", "structure": {"cell": {"a": 6.528, "b": 26.142, "c": 6.42}, "sites": [["Cs", "2a", 0, 0, 0], ["Rb", "4d", 0, 0.2405, 0.4082], ["Ba", "4d", 0, 0.3862, 0.9188], ["Br", "2b", 0, 0.5, 0.7723], ["Br", "4d", 0, 0.1045, 0.4204], ["Br", "4d", 0, 0.265, 0.908], ["Br", "4d", 0, 0.3751, 0.4145]], "relaxed_in": "r²SCAN+rVV10", "before_relaxation": {"source": "a calculated one from the Alexandria database", "space_group": "Imm2", "cell": {"a": 6.587, "b": 27.602, "c": 6.571}, "sites": [["Cs", "2a", 0, 0, 0], ["Rb", "4d", 0, 0.2504, 0.3565], ["Ba", "4d", 0, 0.3867, 0.8635], ["Br", "2b", 0, 0.5, 0.778], ["Br", "4d", 0, 0.112, 0.3444], ["Br", "4d", 0, 0.2704, 0.8563], ["Br", "4d", 0, 0.3807, 0.3588]]}}, "values": {"formation_energy_eV_per_atom": -2.172, "energy_above_hull_meV_per_atom": 115, "cohesive_energy_eV_per_atom": 3.61, "band_gap_eV": 4.67, "gap_is_direct": false, "least_direct_gap_eV": 4.84, "density_g_per_cm3": 3.45, "volume_Å3_per_atom": 45.65, "magnetic_order": "none", "dimensions_of_bonding": 3, "is_polar": true, "nearest_neighbours_Å": {"Ba–Br": 3.12, "Rb–Br": 3.27, "Cs–Br": 3.7}, "neighbours": {"Cs": "4 Br (2 at 3.70 and 2 at 3.84 Å) [CsBr₄, all to one side, with angles of 71, 91 and 124°]", "Rb": "6 Br (4 at 3.27, 1 at 3.52 and 1 at 3.56 Å) [RbBr₆ octahedron, angles 78 to 102°]", "Ba": "6 Br at 3.12 to 3.27 Å [BaBr₆ octahedron, angles 78 to 113°]", "Br1": "2 Ba at 3.12 Å (145° apart) and 2 Cs at 3.70 Å", "Br2": "2 Ba at 3.27 Å, 1 Rb at 3.56 Å and 1 Cs at 3.84 Å", "Br3": "1 Ba at 3.17 Å and 4 Rb at 3.27 Å", "Br4": "2 Ba at 3.20 and 3.25 Å and 1 Rb at 3.52 Å"}, "lowest_mixture_of_other_formulas": [{"formula": "CsBa2Br5", "space_group": "P2_1/c", "share_of_atoms": 0.667, "formation_energy_eV_per_atom": -2.438, "structure_is_from": "the Materials Project"}, {"formula": "RbBr", "space_group": "Pm-3m", "share_of_atoms": 0.333, "formation_energy_eV_per_atom": -1.985, "structure_is_from": "the Materials Project"}], "energy_above_that_mixture_meV_per_atom": 115}, "notes_on_the_results": {"notes": ["DFT reaches this structure both by itself and after a learned potential has taken the relaxation's first steps. No distortion of lower symmetry was looked for, except any that an order of spins or orbitals brings, so the crystal may be unstable against one.", "The crystal's relaxation moved far from the starting structure.", "Through its 6 Br, Ba shares corners with 5 Ba (Ba–Br–Ba 145 to 172°). That count leaves out Cs and Rb.", "The RbBr in the mixture lies 3 meV per atom below its usual form, which is in space group Fm-3m (COD 9009737).", "No moments survive from a start with parallel spins.", "The band gap is indirect, from the zone-boundary point k = (0.5, 0, 0.5) to Γ. The least direct gap lies at Γ. Here k is in the reciprocal axes of the conventional cell."], "on_the_method": {"known_error": "On compounds with a large volume per atom in our tests, it missed measured formation enthalpies by 0.06 eV per atom and volumes by 1.7% on average. Its competing phases and elements may have used any of our builds. Put on one zero, their energies agreed within 0.13 meV per atom in nine of ten, but about one magnetic run in fifty ended in another state."}}, "run_times": {"relaxation_and_ground_state": ["The learned potential PET-MAD, first guess at the structure, which DFT may not use (12 atoms): 12 s on 4 vCPUs (AMD EPYC).", "r²SCAN+rVV10 single point, 2 runs (12 atoms, 24 k-points, spin-polarised): 28 to 74 s each on 4 vCPUs (Intel Xeon).", "r²SCAN+rVV10 relaxation, 3 runs (12 atoms): from 10 s (24 k-points, 8 steps) to 24 s (24 k-points, 7 steps) on 16 vCPUs, summing to 48 s.", "r²SCAN+rVV10 relaxation (12 atoms, 9 k-points, 7 steps): 75 s on 4 vCPUs (Intel Xeon).", "r²SCAN+rVV10 single point with band energies (12 atoms, 24 k-points, bands at 41 k-points): 17 s on 16 vCPUs (Intel Xeon).", "r²SCAN+rVV10 single point with band energies (12 atoms, 24 k-points, bands at 14 k-points): 31 s on 4 vCPUs (Intel Xeon).", "Together these used 32 vCPU-minutes."]}}